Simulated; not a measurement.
{"formula": "CdSe", "space_group": "P6_3mc", "property": "relaxed structure and ground state", "method": {"name": "vdW-DF2", "program": "VASP 6.6.1", "in_general": "The crystal is relaxed with density functional theory in VASP, a plane-wave PAW code, using vdW-DF2, a nonlocal van der Waals functional, with spin. DFT starts from a learned potential's guess (PET-MAD or PET-OMat) where that lies near the starting structure, and from the starting structure too where the guess goes far. A few collinear magnetic orders are tried wherever a moment survives, and the relaxation keeps the starting symmetry unless such an order lowers it. All this is at 0 K, for perfectly ordered crystals, without zero-point energy, spin–orbit coupling or a Hubbard U. VASP gives the energies, forces and stresses, and our own optimiser moves the atoms and the cell, with the stress corrected for the finite cutoff."}, "values": {"volume_Å3_per_atom": 32.24, "density_g_per_cm3": 4.93, "formation_energy_eV_per_atom": -0.615, "band_gap_eV": 0.08, "least_direct_gap_eV": 0.08, "magnetic_order": "none"}, "structure": {"cell": {"a": 4.495, "c": 7.371}, "sites": [["Cd", "2b", "1/3", "2/3", 0], ["Se", "2b", "1/3", "2/3", 0.3745]], "relaxed_in": "vdW-DF2", "starting_structure": "a measured one from the Crystallography Open Database", "before_relaxation": {"space_group": "P6_3mc", "cell": {"a": 4.299, "c": 7.01}, "sites": [["Cd", "2b", "1/3", "2/3", 0], ["Se", "2b", "1/3", "2/3", 0.3768]]}}, "measured": ["Measured at an unlisted temperature: a = 4.299 Å and c = 7.010 Å (Freeman et al., Acta Crystallographica A, 1977; COD 9016056). The relaxed volume is 15.0% larger. In the measured cell, the relaxed fractional coordinates put every atom within 0.01 Å of its measured place."], "notes_on_the_results": {"notes": ["Relaxed CdSe: space group P6_3mc, 4 atoms in the primitive cell, 32.24 Å³ per atom, 4.93 g/cm³", "Neighbours: Cd has 4 Se (3 at 2.75 and 1 at 2.76 Å) [CdSe₄ tetrahedron]. Se has 4 Cd (3 at 2.75 and 1 at 2.76 Å).", "Formation energy: −0.615 eV per atom, from hcp Cd (space group P6_3/mmc) and trigonal Se (space group P3_121).", "Magnetism: no moments. No lower state came from starting with parallel spins.", "Band gap (vdW-DF2): 0.08 eV, direct, at Γ."]}, "run_times": {"this_calculation": ["VASP, vdW-DF2 single point, 3 runs (4 atoms, light settings): from 14 s (245 k-points) to 25 s (245 k-points, spin-polarised) on 16 vCPUs (AMD EPYC), summing to 60 s.", "The learned potential PET-OMat, finite-difference Hessian to precondition DFT's relaxation, 3 runs (4 atoms): 7 to 16 s each on 4 vCPUs (AMD EPYC), summing to 32 s.", "VASP, vdW-DF2 relaxation, 3 runs (4 atoms, 3 steps): from 50 s (196 k-points) to 85 s (1,152 k-points) on 16 vCPUs, summing to 3.4 min.", "VASP, vdW-DF2 single point with band energies (4 atoms, 486 k-points, bands at 93 k-points): 39 s on 16 vCPUs (AMD EPYC).", "Together these used 82 vCPU-minutes."]}}